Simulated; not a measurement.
{"formula": "ZnPo", "space_group": "P6_3mc", "property": "relaxed structure and formation energy", "method": {"name": "r²SCAN+rVV10", "program": "our DFT code", "known_error": "On compounds with a large volume per atom in our tests, it missed measured formation enthalpies by 0.06 eV per atom and volumes by 1.7% on average."}, "notes": ["A learned potential took the relaxation's first steps, and DFT finished it. No distortion of lower symmetry was looked for, except any that an order of spins or orbitals brings, so the crystal may be unstable against one.", "The hull is built from a list of measured and predicted phases of these elements, in the same method. Most of those were relaxed by a learned potential and then loosely by DFT, which in a few left the potential's cell as it was.", "Without spin–orbit coupling, which lowers free atoms of Tl, Pb, Bi and Po, the cohesive energy is too high.", "The density takes Po's mass number as 209.", "Nearly all the compounds of Po from which the hull is built are copies of like elements' compounds, so a missing competing phase is likelier than usual.", "Polonium has no stable isotope, so this crystal is radioactive.", "Without spin–orbit coupling, the gap in r²SCAN+rVV10 of a compound of Pb, Bi or Po can be far wider than the real one, as it is in PbTe and Bi₂Te₃.", "With spin–orbit coupling a gap in r²SCAN+rVV10 is usually too narrow, so it needn't be nearer the real one than the gap without."], "caution": "Some of these results are doubtful; see the notes after them.", "values": {"formation_energy_eV_per_atom": -0.265, "energy_above_hull_meV_per_atom": 7, "cohesive_energy_eV_per_atom": 2.33, "band_gap_eV": 0.19, "gap_is_direct": true, "least_direct_gap_eV": 0.19, "density_g_per_cm3": 7.33, "volume_Å3_per_atom": 31.09, "magnetic_order": "none", "formation_energy_with_spin_orbit_eV_per_atom": -0.164, "band_gap_with_spin_orbit_eV": 0.0, "states_at_fermi_level_with_spin_orbit_per_eV_per_atom": 0.003, "dimensions_of_bonding": 3, "is_polar": true, "nearest_neighbours_Å": {"Zn–Po": 2.72}, "neighbours": {"Zn": "4 Po (3 at 2.72 and 1 at 2.73 Å) [tetrahedron]", "Po": "4 Zn (3 at 2.72 and 1 at 2.73 Å) [tetrahedron]"}, "lowest_mixture_of_other_formulas": [{"formula": "Po", "space_group": "P3_221", "share_of_atoms": 0.5, "formation_energy_eV_per_atom": -0.024, "lies_below_the_elements_reference": true, "structure_is_by_analogy": true}, {"formula": "Zn", "share_of_atoms": 0.5}], "energy_above_that_mixture_meV_per_atom": -253}, "measured": ["Measured on ZnPo (sphalerite, F-43m): density 7.2 g/cm³.", "Measured on ZnPo (F-43m): volume 31.39 Å³/atom (diffraction)."], "structure": {"cell": {"a": 4.433, "c": 7.305}, "sites": [["Zn", "2b", "1/3", "2/3", 0], ["Po", "2b", "1/3", "2/3", 0.3734]], "relaxed_in": "r²SCAN+rVV10", "before_relaxation": {"source": "a guess, made by putting other elements into another crystal's structure, with its cell estimated from like compounds, by learned potentials and a fit to DFT's volumes", "space_group": "P6_3mc", "cell": {"a": 4.476, "c": 7.358}, "sites": [["Zn", "2b", "1/3", "2/3", 0], ["Po", "2b", "1/3", "2/3", 0.375]]}}, "notes_on_the_results": {"notes": ["The values with spin–orbit coupling rest on a further run, with no atom moved. All the others leave it out. In our tests on six compounds, our DFT code and VASP differed by 0.01 eV per atom on average in the coupling's effect on the formation energy. The states at the Fermi level that it has with the coupling are averaged over about 0.1 eV, and the mesh of k-points doesn't resolve so few.", "With a gap as narrow as this crystal's, r²SCAN+rVV10 can put the wrong valley lowest, as it does in Ge.", "The formation energy is relative to hcp Zn and simple cubic Po.", "The crystal lies 7 meV per atom above another structure of this formula, a measured one (COD 1523089) in space group F-43m. That structure has a formation energy of −0.272 eV per atom and 31.2 Å³ per atom, and is listed with 2 atoms in its primitive cell. On its own mesh of k-points, that structure's gap is 0.1 eV in r²SCAN+rVV10 (a full calculation, which looks between those k-points, may find it up to 1 eV narrower, or closed).", "The relaxed crystal is itself among the listed phases, one built by analogy with a form of ZnTe.", "No moments survive from a start with parallel spins.", "The band gap is direct, at Γ.", "With spin–orbit coupling it has no gap, as the valence and conduction bands touch."]}, "run_times": {"relaxation_and_ground_state": ["The learned potential PET-MAD, first guess at the structure, which DFT may not use (4 atoms): 12 s on 4 vCPUs (AMD EPYC).", "Our DFT code, r²SCAN+rVV10 single point, 6 runs (4 atoms): from 7 s (144 k-points, light settings) to 26 s (100 k-points, spin-polarised) on 4 vCPUs (Intel Xeon), summing to 1.7 min.", "Our DFT code, r²SCAN+rVV10 relaxation (4 atoms, 196 k-points, 9 steps): 95 s on 4 vCPUs (Intel Xeon).", "Our DFT code, r²SCAN+rVV10 single point with band energies, 2 runs (4 atoms, 245 k-points): 12 s (bands at 3 k-points) and 32 s (bands at 95 k-points) on 4 vCPUs (Intel Xeon).", "Our DFT code, r²SCAN+rVV10+SOC single point with band energies (4 atoms, 144 k-points, bands at 7 k-points): 58 s on 4 vCPUs (Intel Xeon).", "Our DFT code, r²SCAN+rVV10+SOC single point with band energies (4 atoms, 144 k-points, with a search for the band edges over many further k-points): 41 s on 16 vCPUs (Intel Xeon).", "Our DFT code, r²SCAN+rVV10+SOC single point with density of states (4 atoms, 1,352 k-points): 85 s on 16 vCPUs (Intel Xeon).", "Together these used 54 vCPU-minutes."]}}